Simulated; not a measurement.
{"material": "amorphous Ga₀.₈Ho₀.₂O₁.₅ on GaN", "family": "amorphous insulators on GaN and silicon carbide", "design": {"channel": "GaN", "host": "Ga", "guest": "Ho", "share": 0.2, "nitrogen": 0}, "what": "one periodic stack of amorphous Ga₀.₈Ho₀.₂O₁.₅ and GaN(0001), with two interfaces", "formula": "Ga160Ho10H18N120O84", "method": "Quenched from the melt with the learned potential PET-MAD, and partly relaxed in r²SCAN (our DFT code) with the channel's inner planes held. The barriers use this stack's line-up, HSE06 edges for the channel, and dielectric-dependent PBE0 edges for the vibrating glass. The channel is two mirrored halves, whose backs are capped with hydrogen and face each other across a gap.", "check_against_measurements": {"summary": "Barriers for holes were compared with 18 photoemission values from three groups, mostly of simple oxides on GaN. A change of insulator within one group's values was 0.63 eV off, against 1.03 eV for predicting no change, but among the metal oxides alone it was hardly better than predicting no change. Barriers for electrons failed the same check (1.6 eV off, no better than no change), and oxynitrides, the interface's own dipole and the other properties are unchecked.", "properties": {"barrier for holes": {"bar": "missed, with an error in a change of 0.63 eV, where 0.5 was allowed and predicting no change gives 1.03", "least_change_taken_as_resolved": "0.65 eV"}}, "failed": {"barrier for electrons": "an error in a change of 1.63 eV, against a bar of 0.50 and 1.60 for predicting no change"}}, "known_limit": "Against 12 measured cases on GaN and SiC, ten of this method's conduction edges were within about 0.8 eV, as often high as low. MgO's was about 3 eV too low, and that of an oxide of Al and Ti 1.5 eV too high. So a change in the barrier for electrons between insulators was no better than predicting none. Where our DFT code holds a lanthanide's 4f shell in the core, it uses pslibrary's PAW files with an added f projector. That projector was set by agreement with VASP, so a repeat in VASP isn't wholly independent.", "caveats": ["The learned potential treated Ho as Y. DFT has Ho with its 4f shell in the core, so the edges leave out any 4f levels.", "By our own rule, a cell is partly crystallised if its cations' strongest Bragg peak is over half a perfect crystal's. Glassy ones have 0.15 to 0.4 of it, and some lie between.", "The hybrid's gaps of these glasses can miss those of real films by about 2 eV either way. Silica's is 9.9 eV against a measured 8.9 (Afanas'ev and Stesmans, 2000), and MgO's barriers on GaN are 2.3 eV for holes and 0.1 for electrons, against a measured 1.2 and 2.8 (Supardan and colleagues, 2019)."], "against_photoemission": "This very pair wasn't compared. In the check's Ga₂O₃ on GaN, the insulator's conduction edge over the channel's valence edge is 0.38 eV below one group's measured value, and the barrier for holes is within 0.1 eV of one group's measured value. This design may miss by another amount.", "quench_ps": 14.4, "partly_crystallised": false, "strongest_bragg_peak_of_the_cations": 0.193, "barriers_ev": {"electrons": 0.495, "holes": 1.425}, "r2scan_gap_at_one_k_point_ev": 2.213, "largest_force_left_ev_angstrom": 0.09, "structure_from_learned_potential": {"lattice_angstrom": [[9.567, 5.524, 0.0], [-9.567, 5.524, 0.0], [0.0, 0.0, 46.636]], "sites_fractional": [["Ga", 0.9979, 0.5009, 0.6011], ["Ga", 0.1652, 0.8326, 0.6009], ["Ga", 0.9955, 0.9959, 0.6007], ["Ga", 0.1691, 0.3326, 0.5997], ["Ga", 0.3288, 0.664, 0.6002], ["Ga", 0.3339, 0.1636, 0.6015], ["Ga", 0.5015, 0.5006, 0.6005], ["Ga", 0.6677, 0.8379, 0.6031], ["Ga", 0.499, 0.996, 0.6042], ["Ga", 0.6662, 0.3315, 0.603], ["Ga", 0.8316, 0.6632, 0.5989], ["Ga", 0.8359, 0.1695, 0.6026], ["N", 0.1631, 0.6661, 0.5871], ["N", 0.3354, 0.9981, 0.5886], ["N", 0.1655, 0.1623, 0.5879], ["N", 0.3343, 0.4999, 0.587], ["N", 0.4991, 0.8323, 0.5884], ["N", 0.5002, 0.3315, 0.5879], ["N", 0.6662, 0.6705, 0.5883], ["N", 0.8322, 0.0028, 0.5879], ["N", 0.6652, 0.1625, 0.5894], ["N", 0.8302, 0.4953, 0.5868], ["N", 0.9994, 0.8321, 0.5868], ["N", 0.0012, 0.3342, 0.5882], ["Ga", 0.1659, 0.6665, 0.5457], ["Ga", 0.3343, 0.9997, 0.5464], ["Ga", 0.1666, 0.1656, 0.5459], ["Ga", 0.3337, 0.5003, 0.5455], ["Ga", 0.5004, 0.834, 0.5465], ["Ga", 0.5006, 0.3329, 0.5462], ["Ga", 0.6664, 0.6678, 0.546], ["Ga", 0.8328, 0.0004, 0.5461], ["Ga", 0.6662, 0.1658, 0.5469], ["Ga", 0.8327, 0.4986, 0.5456], ["Ga", 0.0004, 0.8334, 0.5454], ["Ga", 0.9996, 0.3332, 0.5461], ["N", 0.0, 0.5, 0.5322], ["N", 0.1667, 0.8333, 0.5322], ["N", 0.0, 0.0, 0.5322], ["N", 0.1667, 0.3333, 0.5322], ["N", 0.3333, 0.6667, 0.5322], ["N", 0.3333, 0.1667, 0.5322], ["N", 0.5, 0.5, 0.5322], ["N", 0.6667, 0.8333, 0.5322], ["N", 0.5, 0.0, 0.5322], ["N", 0.6667, 0.3333, 0.5322], ["N", 0.8333, 0.6667, 0.5322], ["N", 0.8333, 0.1667, 0.5322], ["Ga", 0.0, 0.5, 0.4903], ["Ga", 0.1667, 0.8333, 0.4903], ["Ga", 0.0, 0.0, 0.4903], ["Ga", 0.1667, 0.3333, 0.4903], ["Ga", 0.3333, 0.6667, 0.4903], ["Ga", 0.3333, 0.1667, 0.4903], ["Ga", 0.5, 0.5, 0.4903], ["Ga", 0.6667, 0.8333, 0.4903], ["Ga", 0.5, 0.0, 0.4903], ["Ga", 0.6667, 0.3333, 0.4903], ["Ga", 0.8333, 0.6667, 0.4903], ["Ga", 0.8333, 0.1667, 0.4903], ["N", 0.1667, 0.6667, 0.4765], ["N", 0.3333, 1.0, 0.4765], ["N", 0.1667, 0.1667, 0.4765], ["N", 0.3333, 0.5, 0.4765], ["N", 0.5, 0.8333, 0.4765], ["N", 0.5, 0.3333, 0.4765], ["N", 0.6667, 0.6667, 0.4765], ["N", 0.8333, 1.0, 0.4765], ["N", 0.6667, 0.1667, 0.4765], ["N", 0.8333, 0.5, 0.4765], ["N", 0.0, 0.8333, 0.4765], ["N", 1.0, 0.3333, 0.4765], ["Ga", 0.1667, 0.6667, 0.4346], ["Ga", 0.3333, 1.0, 0.4346], ["Ga", 0.1667, 0.1667, 0.4346], ["Ga", 0.3333, 0.5, 0.4346], ["Ga", 0.5, 0.8333, 0.4346], ["Ga", 0.5, 0.3333, 0.4346], ["Ga", 0.6667, 0.6667, 0.4346], ["Ga", 0.8333, 1.0, 0.4346], ["Ga", 0.6667, 0.1667, 0.4346], ["Ga", 0.8333, 0.5, 0.4346], ["Ga", 0.0, 0.8333, 0.4346], ["Ga", 1.0, 0.3333, 0.4346], ["N", 0.0, 0.5, 0.4208], ["N", 0.1667, 0.8333, 0.4208], ["N", 0.0, 0.0, 0.4208], ["N", 0.1667, 0.3333, 0.4208], ["N", 0.3333, 0.6667, 0.4208], ["N", 0.3333, 0.1667, 0.4208], ["N", 0.5, 0.5, 0.4208], ["N", 0.6667, 0.8333, 0.4208], ["N", 0.5, 0.0, 0.4208], ["N", 0.6667, 0.3333, 0.4208], ["N", 0.8333, 0.6667, 0.4208], ["N", 0.8333, 0.1667, 0.4208], ["Ga", 0.0, 0.5, 0.3789], ["Ga", 0.1667, 0.8333, 0.3789], ["Ga", 0.0, 0.0, 0.3789], ["Ga", 0.1667, 0.3333, 0.3789], ["Ga", 0.3333, 0.6667, 0.3789], ["Ga", 0.3333, 0.1667, 0.3789], ["Ga", 0.5, 0.5, 0.3789], ["Ga", 0.6667, 0.8333, 0.3789], ["Ga", 0.5, 0.0, 0.3789], ["Ga", 0.6667, 0.3333, 0.3789], ["Ga", 0.8333, 0.6667, 0.3789], ["Ga", 0.8333, 0.1667, 0.3789], ["N", 0.1667, 0.6667, 0.3651], ["N", 0.3333, 1.0, 0.3651], ["N", 0.1667, 0.1667, 0.3651], ["N", 0.3333, 0.5, 0.3651], ["N", 0.5, 0.8333, 0.3651], ["N", 0.5, 0.3333, 0.3651], ["N", 0.6667, 0.6667, 0.3651], ["N", 0.8333, 1.0, 0.3651], ["N", 0.6667, 0.1667, 0.3651], ["N", 0.8333, 0.5, 0.3651], ["N", 0.0, 0.8333, 0.3651], ["N", 1.0, 0.3333, 0.3651], ["H", 0.3333, 1.0, 0.3433], ["H", 0.1667, 0.1667, 0.3433], ["H", 0.3333, 0.5, 0.3433], ["H", 0.5, 0.8333, 0.3433], ["H", 0.6667, 0.6667, 0.3433], ["H", 0.6667, 0.1667, 0.3433], ["H", 0.8333, 0.5, 0.3433], ["H", 0.0, 0.8333, 0.3433], ["H", 1.0, 0.3333, 0.3433], ["Ga", 0.0006, 0.5036, 0.996], ["Ga", 0.1697, 0.8367, 0.0026], ["Ga", 0.9961, 0.9978, 0.0038], ["Ga", 0.1657, 0.3307, 0.9997], ["Ga", 0.3321, 0.6597, 0.0002], ["Ga", 0.3317, 0.1628, 0.9993], ["Ga", 0.5006, 0.4965, 0.0012], ["Ga", 0.6668, 0.8327, 0.0], ["Ga", 0.5037, 0.9996, 0.0], ["Ga", 0.6651, 0.3302, 0.9945], ["Ga", 0.8386, 0.6707, 0.0006], ["Ga", 0.8391, 0.1675, 0.0001], ["N", 0.1657, 0.6658, 0.0131], ["N", 0.3379, 0.9998, 0.0146], ["N", 0.1666, 0.1662, 0.0142], ["N", 0.333, 0.4947, 0.0142], ["N", 0.4976, 0.8296, 0.0135], ["N", 0.5024, 0.33, 0.0125], ["N", 0.668, 0.6659, 0.0135], ["N", 0.8284, 0.9981, 0.0155], ["N", 0.6704, 0.1695, 0.0121], ["N", 0.8312, 0.4965, 0.0112], ["N", 0.0032, 0.8339, 0.0156], ["N", 0.0033, 0.3398, 0.0125], ["Ga", 0.1659, 0.6656, 0.0553], ["Ga", 0.3344, 0.0004, 0.056], ["Ga", 0.1676, 0.1674, 0.0558], ["Ga", 0.3331, 0.4991, 0.0558], ["Ga", 0.4996, 0.833, 0.0554], ["Ga", 0.5013, 0.3324, 0.0547], ["Ga", 0.6671, 0.667, 0.0555], ["Ga", 0.8319, 0.9998, 0.0564], ["Ga", 0.6674, 0.1681, 0.0546], ["Ga", 0.8328, 0.4982, 0.0541], ["Ga", 0.0003, 0.833, 0.0568], ["Ga", 0.0008, 0.3351, 0.0548], ["N", 0.0, 0.5, 0.0694], ["N", 0.1667, 0.8333, 0.0694], ["N", 0.0, 0.0, 0.0694], ["N", 0.1667, 0.3333, 0.0694], ["N", 0.3333, 0.6667, 0.0694], ["N", 0.3333, 0.1667, 0.0694], ["N", 0.5, 0.5, 0.0694], ["N", 0.6667, 0.8333, 0.0694], ["N", 0.5, 0.0, 0.0694], ["N", 0.6667, 0.3333, 0.0694], ["N", 0.8333, 0.6667, 0.0694], ["N", 0.8333, 0.1667, 0.0694], ["Ga", 0.0, 0.5, 0.1114], ["Ga", 0.1667, 0.8333, 0.1114], ["Ga", 0.0, 0.0, 0.1114], ["Ga", 0.1667, 0.3333, 0.1114], ["Ga", 0.3333, 0.6667, 0.1114], ["Ga", 0.3333, 0.1667, 0.1114], ["Ga", 0.5, 0.5, 0.1114], ["Ga", 0.6667, 0.8333, 0.1114], ["Ga", 0.5, 0.0, 0.1114], ["Ga", 0.6667, 0.3333, 0.1114], ["Ga", 0.8333, 0.6667, 0.1114], ["Ga", 0.8333, 0.1667, 0.1114], ["N", 0.1667, 0.6667, 0.1251], ["N", 0.3333, 1.0, 0.1251], ["N", 0.1667, 0.1667, 0.1251], ["N", 0.3333, 0.5, 0.1251], ["N", 0.5, 0.8333, 0.1251], ["N", 0.5, 0.3333, 0.1251], ["N", 0.6667, 0.6667, 0.1251], ["N", 0.8333, 1.0, 0.1251], ["N", 0.6667, 0.1667, 0.1251], ["N", 0.8333, 0.5, 0.1251], ["N", 0.0, 0.8333, 0.1251], ["N", 1.0, 0.3333, 0.1251], ["Ga", 0.1667, 0.6667, 0.1671], ["Ga", 0.3333, 1.0, 0.1671], ["Ga", 0.1667, 0.1667, 0.1671], ["Ga", 0.3333, 0.5, 0.1671], ["Ga", 0.5, 0.8333, 0.1671], ["Ga", 0.5, 0.3333, 0.1671], ["Ga", 0.6667, 0.6667, 0.1671], ["Ga", 0.8333, 1.0, 0.1671], ["Ga", 0.6667, 0.1667, 0.1671], ["Ga", 0.8333, 0.5, 0.1671], ["Ga", 0.0, 0.8333, 0.1671], ["Ga", 1.0, 0.3333, 0.1671], ["N", 0.0, 0.5, 0.1808], ["N", 0.1667, 0.8333, 0.1808], ["N", 0.0, 0.0, 0.1808], ["N", 0.1667, 0.3333, 0.1808], ["N", 0.3333, 0.6667, 0.1808], ["N", 0.3333, 0.1667, 0.1808], ["N", 0.5, 0.5, 0.1808], ["N", 0.6667, 0.8333, 0.1808], ["N", 0.5, 0.0, 0.1808], ["N", 0.6667, 0.3333, 0.1808], ["N", 0.8333, 0.6667, 0.1808], ["N", 0.8333, 0.1667, 0.1808], ["Ga", 0.0, 0.5, 0.2228], ["Ga", 0.1667, 0.8333, 0.2228], ["Ga", 0.0, 0.0, 0.2228], ["Ga", 0.1667, 0.3333, 0.2228], ["Ga", 0.3333, 0.6667, 0.2228], ["Ga", 0.3333, 0.1667, 0.2228], ["Ga", 0.5, 0.5, 0.2228], ["Ga", 0.6667, 0.8333, 0.2228], ["Ga", 0.5, 0.0, 0.2228], ["Ga", 0.6667, 0.3333, 0.2228], ["Ga", 0.8333, 0.6667, 0.2228], ["Ga", 0.8333, 0.1667, 0.2228], ["N", 0.1667, 0.6667, 0.2365], ["N", 0.3333, 1.0, 0.2365], ["N", 0.1667, 0.1667, 0.2365], ["N", 0.3333, 0.5, 0.2365], ["N", 0.5, 0.8333, 0.2365], ["N", 0.5, 0.3333, 0.2365], ["N", 0.6667, 0.6667, 0.2365], ["N", 0.8333, 1.0, 0.2365], ["N", 0.6667, 0.1667, 0.2365], ["N", 0.8333, 0.5, 0.2365], ["N", 0.0, 0.8333, 0.2365], ["N", 1.0, 0.3333, 0.2365], ["H", 0.3333, 1.0, 0.2584], ["H", 0.1667, 0.1667, 0.2584], ["H", 0.3333, 0.5, 0.2584], ["H", 0.5, 0.8333, 0.2584], ["H", 0.6667, 0.6667, 0.2584], ["H", 0.6667, 0.1667, 0.2584], ["H", 0.8333, 0.5, 0.2584], ["H", 0.0, 0.8333, 0.2584], ["H", 1.0, 0.3333, 0.2584], ["Ga", 0.9725, 0.4915, 0.7544], ["Ga", 0.7998, 0.9617, 0.7335], ["Ga", 0.8963, 0.3794, 0.822], ["O", 0.6732, 0.4111, 0.8961], ["O", 0.7125, 0.5497, 0.6874], ["O", 0.2626, 0.1377, 0.699], ["O", 0.3321, 0.1613, 0.6415], ["O", 0.1074, 0.2326, 0.8564], ["O", 0.8718, 0.5692, 0.7376], ["O", 0.8655, 0.1589, 0.9618], ["O", 0.3112, 0.8064, 0.9192], ["O", 0.489, 0.4793, 0.6397], ["O", 0.8908, 0.9, 0.8726], ["Ga", 0.0139, 0.1386, 0.9424], ["Ga", 0.7659, 0.2104, 0.7687], ["Ga", 0.1257, 0.2971, 0.8197], ["Ga", 0.3529, 0.0894, 0.8483], ["O", 0.9081, 0.1195, 0.9093], ["O", 0.3991, 0.4067, 0.6904], ["O", 0.1481, 0.2186, 0.7866], ["Ga", 0.2621, 0.1477, 0.905], ["O", 0.7652, 0.0391, 0.7667], ["Ga", 0.4367, 0.9816, 0.8041], ["Ho", 0.6974, 0.0215, 0.9331], ["Ga", 0.3226, 0.4381, 0.9401], ["O", 0.8665, 0.7011, 0.9621], ["O", 0.385, 0.9346, 0.7617], ["O", 0.4926, 0.9869, 0.6456], ["Ga", 0.0415, 0.3179, 0.6635], ["O", 0.6038, 0.5758, 0.7859], ["O", 0.3144, 0.675, 0.6389], ["O", 0.4912, 0.4986, 0.9612], ["O", 0.941, 0.249, 0.8081], ["O", 0.0749, 0.7773, 0.7884], ["Ga", 0.5944, 0.2513, 0.9189], ["Ga", 0.8415, 0.0008, 0.663], ["Ga", 0.363, 0.3028, 0.7253], ["O", 0.183, 0.3288, 0.6394], ["O", 0.6583, 0.264, 0.7436], ["O", 0.6905, 0.3302, 0.6417], ["O", 0.3294, 0.6355, 0.8693], ["Ga", 0.5635, 0.5642, 0.6752], ["O", 0.7242, 0.6797, 0.9153], ["O", 0.9656, 0.9775, 0.9654], ["O", 0.4936, 0.0887, 0.7023], ["O", 0.8598, 0.1771, 0.6439], ["Ga", 0.713, 0.4274, 0.7179], ["O", 0.6592, 0.1432, 0.901], ["O", 0.6619, 0.8688, 0.6427], ["O", 0.5664, 0.4456, 0.7365], ["O", 0.7454, 0.0014, 0.6977], ["Ga", 0.2524, 0.6905, 0.8427], ["Ga", 0.078, 0.0663, 0.7038], ["O", 0.0031, 0.069, 0.7393], ["O", 0.4325, 0.5953, 0.9161], ["O", 0.7836, 0.7819, 0.7357], ["O", 0.9492, 0.9481, 0.639], ["O", 0.4518, 0.2863, 0.8535], ["O", 0.1774, 0.8459, 0.9609], ["O", 0.3759, 0.1926, 0.7545], ["O", 0.92, 0.712, 0.848], ["O", 0.6409, 0.8265, 0.8098], ["Ga", 0.7073, 0.7711, 0.884], ["O", 0.8364, 0.6488, 0.6381], ["O", 0.9992, 0.6714, 0.6826], ["O", 0.4875, 0.0303, 0.846], ["O", 0.701, 0.4788, 0.8234], ["O", 0.0638, 0.548, 0.8272], ["Ho", 0.1217, 0.007, 0.781], ["Ga", 0.6661, 0.1144, 0.8619], ["Ga", 0.199, 0.7937, 0.7587], ["Ho", 0.5948, 0.361, 0.7846], ["O", 0.3286, 0.1375, 0.9612], ["O", 0.9253, 0.9371, 0.8043], ["Ga", 0.9463, 0.7433, 0.7181], ["Ho", 0.6787, 0.1618, 0.6745], ["Ho", 0.3091, 0.5844, 0.7151], ["O", 0.184, 0.8058, 0.8524], ["O", 0.3501, 0.782, 0.8093], ["O", 0.8396, 0.4063, 0.7849], ["Ga", 0.5944, 0.6651, 0.9408], ["O", 0.0089, 0.5428, 0.9554], ["O", 0.6083, 0.8581, 0.8972], ["O", 0.2924, 0.6114, 0.9619], ["O", 0.2954, 0.4669, 0.8221], ["O", 0.1529, 0.8401, 0.6408], ["O", 0.8012, 0.3691, 0.6919], ["Ga", 0.6184, 0.6313, 0.748], ["O", 0.3064, 0.0469, 0.8098], ["O", 0.6796, 0.3455, 0.9533], ["Ga", 0.0763, 0.2563, 0.7543], ["Ho", 0.4454, 0.6555, 0.7956], ["O", 0.997, 0.5019, 0.641], ["Ga", 0.8296, 0.4982, 0.6613], ["Ga", 0.1493, 0.639, 0.6652], ["O", 0.6004, 0.1468, 0.7923], ["Ga", 0.9784, 0.8044, 0.6561], ["O", 0.4697, 0.6622, 0.7487], ["Ga", 0.1869, 0.6826, 0.946], ["Ga", 0.3535, 0.9987, 0.9446], ["Ga", 0.3309, 0.3147, 0.6561], ["Ga", 0.0166, 0.8672, 0.9433], ["O", 0.0967, 0.0405, 0.9222], ["O", 0.6002, 0.6314, 0.8578], ["O", 0.1149, 0.8711, 0.7361], ["O", 0.3108, 0.3309, 0.9071], ["O", 0.5035, 0.6853, 0.6856], ["Ga", 0.0432, 0.8485, 0.8751], ["O", 0.9611, 0.8829, 0.6911], ["O", 0.7625, 0.3037, 0.8502], ["Ho", 0.8339, 0.5561, 0.928], ["O", 0.5119, 0.0079, 0.9599], ["Ho", 0.3154, 0.9885, 0.6739], ["Ho", 0.3808, 0.4563, 0.8664], ["Ga", 0.8004, 0.0028, 0.8078], ["Ga", 0.6489, 0.3865, 0.8571], ["Ga", 0.9432, 0.0908, 0.8721], ["O", 0.1635, 0.308, 0.959], ["O", 0.947, 0.3126, 0.7472], ["O", 0.1293, 0.4769, 0.6849], ["Ga", 0.4706, 0.1031, 0.7411], ["O", 0.7865, 0.0559, 0.848], ["O", 0.41, 0.1147, 0.9112], ["Ga", 0.4161, 0.744, 0.9011], ["O", 0.1991, 0.0355, 0.8713], ["O", 0.0111, 0.1547, 0.6813], ["O", 0.31, 0.7776, 0.6869], ["O", 0.1609, 0.6161, 0.7493], ["O", 0.0128, 0.7603, 0.9107], ["Ho", 0.7526, 0.7074, 0.8212], ["Ga", 0.4711, 0.8007, 0.6608], ["O", 0.6447, 0.8252, 0.9604], ["O", 0.2377, 0.3656, 0.7343], ["Ga", 0.0466, 0.7087, 0.8243]]}, "structure_after_r2scan": {"lattice_angstrom": [[9.567, 5.524, 0.0], [-9.567, 5.524, 0.0], [0.0, 0.0, 46.636]], "sites_fractional": [["Ga", 0.9983, 0.5024, 0.6014], ["Ga", 0.1655, 0.834, 0.6013], ["Ga", 0.9953, 0.9968, 0.601], ["Ga", 0.1692, 0.3336, 0.6001], ["Ga", 0.3291, 0.6653, 0.6005], ["Ga", 0.3341, 0.1647, 0.6017], ["Ga", 0.502, 0.5021, 0.6006], ["Ga", 0.6674, 0.8389, 0.6035], ["Ga", 0.4993, 0.9974, 0.6044], ["Ga", 0.6666, 0.3327, 0.6031], ["Ga", 0.8319, 0.6644, 0.5993], ["Ga", 0.8362, 0.1707, 0.6029], ["N", 0.1636, 0.6675, 0.5873], ["N", 0.3356, 0.9992, 0.5887], ["N", 0.1655, 0.1634, 0.5881], ["N", 0.3343, 0.501, 0.5872], ["N", 0.4995, 0.8337, 0.5886], ["N", 0.5006, 0.3329, 0.5881], ["N", 0.6668, 0.6719, 0.5885], ["N", 0.8321, 0.0036, 0.5882], ["N", 0.6658, 0.1639, 0.5896], ["N", 0.8306, 0.4967, 0.587], ["N", 0.9997, 0.8334, 0.587], ["N", 0.0014, 0.3353, 0.5885], ["Ga", 0.1659, 0.6668, 0.5458], ["Ga", 0.3343, 0.9999, 0.5464], ["Ga", 0.1666, 0.1658, 0.546], ["Ga", 0.3337, 0.5005, 0.5456], ["Ga", 0.5005, 0.8342, 0.5466], ["Ga", 0.5006, 0.3332, 0.5462], ["Ga", 0.6665, 0.6681, 0.5462], ["Ga", 0.8327, 0.0005, 0.5463], ["Ga", 0.6662, 0.166, 0.547], ["Ga", 0.8328, 0.4989, 0.5457], ["Ga", 0.0004, 0.8336, 0.5456], ["Ga", 0.9997, 0.3335, 0.5462], ["N", 0.0, 0.5, 0.5322], ["N", 0.1667, 0.8333, 0.5322], ["N", 0.0, 0.0, 0.5322], ["N", 0.1667, 0.3333, 0.5322], ["N", 0.3333, 0.6667, 0.5322], ["N", 0.3333, 0.1667, 0.5322], ["N", 0.5, 0.5, 0.5322], ["N", 0.6667, 0.8333, 0.5322], ["N", 0.5, 0.0, 0.5322], ["N", 0.6667, 0.3333, 0.5322], ["N", 0.8333, 0.6667, 0.5322], ["N", 0.8333, 0.1667, 0.5322], ["Ga", 0.0, 0.5, 0.4903], ["Ga", 0.1667, 0.8333, 0.4903], ["Ga", 0.0, 0.0, 0.4903], ["Ga", 0.1667, 0.3333, 0.4903], ["Ga", 0.3333, 0.6667, 0.4903], ["Ga", 0.3333, 0.1667, 0.4903], ["Ga", 0.5, 0.5, 0.4903], ["Ga", 0.6667, 0.8333, 0.4903], ["Ga", 0.5, 0.0, 0.4903], ["Ga", 0.6667, 0.3333, 0.4903], ["Ga", 0.8333, 0.6667, 0.4903], ["Ga", 0.8333, 0.1667, 0.4903], ["N", 0.1667, 0.6667, 0.4765], ["N", 0.3333, 1.0, 0.4765], ["N", 0.1667, 0.1667, 0.4765], ["N", 0.3333, 0.5, 0.4765], ["N", 0.5, 0.8333, 0.4765], ["N", 0.5, 0.3333, 0.4765], ["N", 0.6667, 0.6667, 0.4765], ["N", 0.8333, 1.0, 0.4765], ["N", 0.6667, 0.1667, 0.4765], ["N", 0.8333, 0.5, 0.4765], ["N", 0.0, 0.8333, 0.4765], ["N", 1.0, 0.3333, 0.4765], ["Ga", 0.1667, 0.6667, 0.4346], ["Ga", 0.3333, 1.0, 0.4346], ["Ga", 0.1667, 0.1667, 0.4346], ["Ga", 0.3333, 0.5, 0.4346], ["Ga", 0.5, 0.8333, 0.4346], ["Ga", 0.5, 0.3333, 0.4346], ["Ga", 0.6667, 0.6667, 0.4346], ["Ga", 0.8333, 1.0, 0.4346], ["Ga", 0.6667, 0.1667, 0.4346], ["Ga", 0.8333, 0.5, 0.4346], ["Ga", 0.0, 0.8333, 0.4346], ["Ga", 1.0, 0.3333, 0.4346], ["N", 0.0, 0.5, 0.4208], ["N", 0.1667, 0.8333, 0.4208], ["N", 0.0, 0.0, 0.4208], ["N", 0.1667, 0.3333, 0.4208], ["N", 0.3333, 0.6667, 0.4208], ["N", 0.3333, 0.1667, 0.4208], ["N", 0.5, 0.5, 0.4208], ["N", 0.6667, 0.8333, 0.4208], ["N", 0.5, 0.0, 0.4208], ["N", 0.6667, 0.3333, 0.4208], ["N", 0.8333, 0.6667, 0.4208], ["N", 0.8333, 0.1667, 0.4208], ["Ga", 0.0, 0.5, 0.3789], ["Ga", 0.1667, 0.8333, 0.3789], ["Ga", 0.0, 0.0, 0.3789], ["Ga", 0.1667, 0.3333, 0.3789], ["Ga", 0.3333, 0.6667, 0.3789], ["Ga", 0.3333, 0.1667, 0.3789], ["Ga", 0.5, 0.5, 0.3789], ["Ga", 0.6667, 0.8333, 0.3789], ["Ga", 0.5, 0.0, 0.3789], ["Ga", 0.6667, 0.3333, 0.3789], ["Ga", 0.8333, 0.6667, 0.3789], ["Ga", 0.8333, 0.1667, 0.3789], ["N", 0.1667, 0.6667, 0.3651], ["N", 0.3333, 1.0, 0.3651], ["N", 0.1667, 0.1667, 0.3651], ["N", 0.3333, 0.5, 0.3651], ["N", 0.5, 0.8333, 0.3651], ["N", 0.5, 0.3333, 0.3651], ["N", 0.6667, 0.6667, 0.3651], ["N", 0.8333, 1.0, 0.3651], ["N", 0.6667, 0.1667, 0.3651], ["N", 0.8333, 0.5, 0.3651], ["N", 0.0, 0.8333, 0.3651], ["N", 1.0, 0.3333, 0.3651], ["H", 0.3333, 1.0, 0.3433], ["H", 0.1667, 0.1667, 0.3433], ["H", 0.3333, 0.5, 0.3433], ["H", 0.5, 0.8333, 0.3433], ["H", 0.6667, 0.6667, 0.3433], ["H", 0.6667, 0.1667, 0.3433], ["H", 0.8333, 0.5, 0.3433], ["H", 0.0, 0.8333, 0.3433], ["H", 1.0, 0.3333, 0.3433], ["Ga", 0.0002, 0.5049, 0.996], ["Ga", 0.1696, 0.8383, 0.0027], ["Ga", 0.9958, 0.9988, 0.0038], ["Ga", 0.1655, 0.3318, 0.9996], ["Ga", 0.3313, 0.6607, 0.0003], ["Ga", 0.3322, 0.1642, 0.9996], ["Ga", 0.5002, 0.4978, 0.0012], ["Ga", 0.6666, 0.8341, 0.9999], ["Ga", 0.5036, 0.001, 0.9999], ["Ga", 0.6654, 0.332, 0.9946], ["Ga", 0.8381, 0.6716, 0.0006], ["Ga", 0.8383, 0.1684, 0.9999], ["N", 0.1652, 0.6671, 0.0132], ["N", 0.3381, 0.0007, 0.0147], ["N", 0.1665, 0.1673, 0.0142], ["N", 0.3326, 0.4958, 0.0142], ["N", 0.4974, 0.8308, 0.0134], ["N", 0.5029, 0.332, 0.0126], ["N", 0.6678, 0.6672, 0.0134], ["N", 0.8284, 0.9991, 0.0155], ["N", 0.6701, 0.1708, 0.0121], ["N", 0.8315, 0.4978, 0.0114], ["N", 0.0031, 0.835, 0.0156], ["N", 0.0032, 0.3407, 0.0124], ["Ga", 0.1658, 0.6658, 0.0552], ["Ga", 0.3345, 0.0005, 0.056], ["Ga", 0.1676, 0.1676, 0.0558], ["Ga", 0.3329, 0.4991, 0.0558], ["Ga", 0.4995, 0.8332, 0.0553], ["Ga", 0.5014, 0.3329, 0.0548], ["Ga", 0.667, 0.6672, 0.0555], ["Ga", 0.8317, 0.9999, 0.0564], ["Ga", 0.6673, 0.1682, 0.0545], ["Ga", 0.8328, 0.4984, 0.0541], ["Ga", 0.0003, 0.8332, 0.0567], ["Ga", 0.0008, 0.3352, 0.0548], ["N", 0.0, 0.5, 0.0694], ["N", 0.1667, 0.8333, 0.0694], ["N", 0.0, 0.0, 0.0694], ["N", 0.1667, 0.3333, 0.0694], ["N", 0.3333, 0.6667, 0.0694], ["N", 0.3333, 0.1667, 0.0694], ["N", 0.5, 0.5, 0.0694], ["N", 0.6667, 0.8333, 0.0694], ["N", 0.5, 0.0, 0.0694], ["N", 0.6667, 0.3333, 0.0694], ["N", 0.8333, 0.6667, 0.0694], ["N", 0.8333, 0.1667, 0.0694], ["Ga", 0.0, 0.5, 0.1114], ["Ga", 0.1667, 0.8333, 0.1114], ["Ga", 0.0, 0.0, 0.1114], ["Ga", 0.1667, 0.3333, 0.1114], ["Ga", 0.3333, 0.6667, 0.1114], ["Ga", 0.3333, 0.1667, 0.1114], ["Ga", 0.5, 0.5, 0.1114], ["Ga", 0.6667, 0.8333, 0.1114], ["Ga", 0.5, 0.0, 0.1114], ["Ga", 0.6667, 0.3333, 0.1114], ["Ga", 0.8333, 0.6667, 0.1114], ["Ga", 0.8333, 0.1667, 0.1114], ["N", 0.1667, 0.6667, 0.1251], ["N", 0.3333, 1.0, 0.1251], ["N", 0.1667, 0.1667, 0.1251], ["N", 0.3333, 0.5, 0.1251], ["N", 0.5, 0.8333, 0.1251], ["N", 0.5, 0.3333, 0.1251], ["N", 0.6667, 0.6667, 0.1251], ["N", 0.8333, 1.0, 0.1251], ["N", 0.6667, 0.1667, 0.1251], ["N", 0.8333, 0.5, 0.1251], ["N", 0.0, 0.8333, 0.1251], ["N", 1.0, 0.3333, 0.1251], ["Ga", 0.1667, 0.6667, 0.1671], ["Ga", 0.3333, 1.0, 0.1671], ["Ga", 0.1667, 0.1667, 0.1671], ["Ga", 0.3333, 0.5, 0.1671], ["Ga", 0.5, 0.8333, 0.1671], ["Ga", 0.5, 0.3333, 0.1671], ["Ga", 0.6667, 0.6667, 0.1671], ["Ga", 0.8333, 1.0, 0.1671], ["Ga", 0.6667, 0.1667, 0.1671], ["Ga", 0.8333, 0.5, 0.1671], ["Ga", 0.0, 0.8333, 0.1671], ["Ga", 1.0, 0.3333, 0.1671], ["N", 0.0, 0.5, 0.1808], ["N", 0.1667, 0.8333, 0.1808], ["N", 0.0, 0.0, 0.1808], ["N", 0.1667, 0.3333, 0.1808], ["N", 0.3333, 0.6667, 0.1808], ["N", 0.3333, 0.1667, 0.1808], ["N", 0.5, 0.5, 0.1808], ["N", 0.6667, 0.8333, 0.1808], ["N", 0.5, 0.0, 0.1808], ["N", 0.6667, 0.3333, 0.1808], ["N", 0.8333, 0.6667, 0.1808], ["N", 0.8333, 0.1667, 0.1808], ["Ga", 0.0, 0.5, 0.2228], ["Ga", 0.1667, 0.8333, 0.2228], ["Ga", 0.0, 0.0, 0.2228], ["Ga", 0.1667, 0.3333, 0.2228], ["Ga", 0.3333, 0.6667, 0.2228], ["Ga", 0.3333, 0.1667, 0.2228], ["Ga", 0.5, 0.5, 0.2228], ["Ga", 0.6667, 0.8333, 0.2228], ["Ga", 0.5, 0.0, 0.2228], ["Ga", 0.6667, 0.3333, 0.2228], ["Ga", 0.8333, 0.6667, 0.2228], ["Ga", 0.8333, 0.1667, 0.2228], ["N", 0.1667, 0.6667, 0.2365], ["N", 0.3333, 1.0, 0.2365], ["N", 0.1667, 0.1667, 0.2365], ["N", 0.3333, 0.5, 0.2365], ["N", 0.5, 0.8333, 0.2365], ["N", 0.5, 0.3333, 0.2365], ["N", 0.6667, 0.6667, 0.2365], ["N", 0.8333, 1.0, 0.2365], ["N", 0.6667, 0.1667, 0.2365], ["N", 0.8333, 0.5, 0.2365], ["N", 0.0, 0.8333, 0.2365], ["N", 1.0, 0.3333, 0.2365], ["H", 0.3333, 1.0, 0.2584], ["H", 0.1667, 0.1667, 0.2584], ["H", 0.3333, 0.5, 0.2584], ["H", 0.5, 0.8333, 0.2584], ["H", 0.6667, 0.6667, 0.2584], ["H", 0.6667, 0.1667, 0.2584], ["H", 0.8333, 0.5, 0.2584], ["H", 0.0, 0.8333, 0.2584], ["H", 1.0, 0.3333, 0.2584], ["Ga", 0.9721, 0.4957, 0.7545], ["Ga", 0.799, 0.9658, 0.7336], ["Ga", 0.8948, 0.384, 0.822], ["O", 0.6752, 0.4142, 0.8961], ["O", 0.7129, 0.5534, 0.6876], ["O", 0.2617, 0.1351, 0.6996], ["O", 0.3345, 0.1636, 0.6417], ["O", 0.1041, 0.2346, 0.8564], ["O", 0.871, 0.5731, 0.7379], ["O", 0.8626, 0.1584, 0.9617], ["O", 0.3113, 0.8091, 0.9194], ["O", 0.4895, 0.4836, 0.6399], ["O", 0.8898, 0.9018, 0.873], ["Ga", 0.0119, 0.1391, 0.9423], ["Ga", 0.7665, 0.2143, 0.769], ["Ga", 0.124, 0.2997, 0.8197], ["Ga", 0.3503, 0.0944, 0.8478], ["O", 0.9058, 0.1192, 0.9092], ["O", 0.4044, 0.4042, 0.6905], ["O", 0.1463, 0.2202, 0.7866], ["Ga", 0.2615, 0.1516, 0.9042], ["O", 0.7636, 0.0416, 0.7669], ["Ga", 0.4353, 0.9863, 0.8039], ["Ho", 0.6958, 0.023, 0.9329], ["Ga", 0.3211, 0.4385, 0.9396], ["O", 0.8659, 0.7024, 0.9622], ["O", 0.3841, 0.9397, 0.7615], ["O", 0.4939, 0.9912, 0.6459], ["Ga", 0.0437, 0.3204, 0.6641], ["O", 0.6016, 0.578, 0.7862], ["O", 0.3146, 0.6791, 0.6392], ["O", 0.4889, 0.5014, 0.9612], ["O", 0.9402, 0.2547, 0.8083], ["O", 0.0756, 0.7814, 0.7885], ["Ga", 0.5954, 0.2547, 0.9189], ["Ga", 0.8417, 0.0045, 0.6632], ["Ga", 0.3632, 0.3054, 0.7255], ["O", 0.1842, 0.3312, 0.6398], ["O", 0.6593, 0.2682, 0.7436], ["O", 0.6905, 0.3324, 0.6419], ["O", 0.328, 0.6385, 0.8692], ["Ga", 0.5629, 0.5669, 0.6755], ["O", 0.7223, 0.6804, 0.9156], ["O", 0.9659, 0.9789, 0.9654], ["O", 0.496, 0.0924, 0.7021], ["O", 0.8604, 0.1796, 0.6443], ["Ga", 0.7126, 0.4318, 0.718], ["O", 0.6577, 0.1442, 0.9009], ["O", 0.6611, 0.8693, 0.6434], ["O", 0.5685, 0.4512, 0.7371], ["O", 0.7454, 0.0067, 0.6979], ["Ga", 0.2514, 0.6938, 0.8424], ["Ga", 0.0778, 0.0666, 0.7042], ["O", 0.0022, 0.0719, 0.7395], ["O", 0.4304, 0.5977, 0.916], ["O", 0.7804, 0.7861, 0.736], ["O", 0.9499, 0.9516, 0.6394], ["O", 0.4486, 0.2903, 0.8544], ["O", 0.1777, 0.8487, 0.9611], ["O", 0.3797, 0.1989, 0.7547], ["O", 0.917, 0.7138, 0.8479], ["O", 0.6383, 0.8253, 0.8101], ["Ga", 0.7069, 0.7729, 0.8841], ["O", 0.8374, 0.6521, 0.6384], ["O", 0.9996, 0.674, 0.683], ["O", 0.4859, 0.0362, 0.8457], ["O", 0.6965, 0.479, 0.8232], ["O", 0.0628, 0.5523, 0.8274], ["Ho", 0.117, 0.0073, 0.781], ["Ga", 0.6643, 0.1166, 0.8617], ["Ga", 0.1984, 0.7986, 0.7588], ["Ho", 0.5976, 0.3657, 0.7839], ["O", 0.3321, 0.1406, 0.9618], ["O", 0.9223, 0.9365, 0.8044], ["Ga", 0.946, 0.7461, 0.7182], ["Ho", 0.6794, 0.1656, 0.6743], ["Ho", 0.3069, 0.5899, 0.716], ["O", 0.182, 0.8079, 0.8526], ["O", 0.3512, 0.7859, 0.8093], ["O", 0.8383, 0.4115, 0.785], ["Ga", 0.5917, 0.6678, 0.9407], ["O", 0.0072, 0.5455, 0.9555], ["O", 0.608, 0.86, 0.8975], ["O", 0.2904, 0.6139, 0.9621], ["O", 0.2947, 0.4694, 0.8226], ["O", 0.1544, 0.8439, 0.6413], ["O", 0.7998, 0.3711, 0.6921], ["Ga", 0.6159, 0.6354, 0.7484], ["O", 0.3032, 0.05, 0.8095], ["O", 0.6804, 0.3496, 0.9535], ["Ga", 0.0775, 0.2598, 0.7541], ["Ho", 0.4436, 0.6572, 0.7961], ["O", 0.9975, 0.5063, 0.6412], ["Ga", 0.8296, 0.5008, 0.6615], ["Ga", 0.1496, 0.6427, 0.6655], ["O", 0.6003, 0.1516, 0.7922], ["Ga", 0.9794, 0.8076, 0.6565], ["O", 0.4661, 0.665, 0.7495], ["Ga", 0.1855, 0.6849, 0.946], ["Ga", 0.3545, 0.0026, 0.9444], ["Ga", 0.3331, 0.3175, 0.656], ["Ga", 0.0172, 0.8692, 0.9433], ["O", 0.0994, 0.0433, 0.9225], ["O", 0.5994, 0.6324, 0.858], ["O", 0.111, 0.8752, 0.7368], ["O", 0.3077, 0.334, 0.9065], ["O", 0.4979, 0.684, 0.6863], ["Ga", 0.0413, 0.8501, 0.875], ["O", 0.959, 0.8842, 0.6914], ["O", 0.7604, 0.3055, 0.85], ["Ho", 0.8331, 0.5598, 0.9282], ["O", 0.5133, 0.0111, 0.9597], ["Ho", 0.3188, 0.9935, 0.6738], ["Ho", 0.3804, 0.4607, 0.8662], ["Ga", 0.7967, 0.0011, 0.8079], ["Ga", 0.6464, 0.3884, 0.8571], ["Ga", 0.9409, 0.0923, 0.8718], ["O", 0.1626, 0.309, 0.959], ["O", 0.9485, 0.3174, 0.7478], ["O", 0.1311, 0.4807, 0.6852], ["Ga", 0.4716, 0.1077, 0.7408], ["O", 0.7833, 0.0565, 0.8477], ["O", 0.4096, 0.1195, 0.9113], ["Ga", 0.4154, 0.747, 0.9008], ["O", 0.1964, 0.0376, 0.871], ["O", 0.0122, 0.1573, 0.6819], ["O", 0.3099, 0.7824, 0.6873], ["O", 0.1604, 0.6209, 0.749], ["O", 0.0111, 0.7613, 0.9107], ["Ho", 0.7486, 0.7064, 0.8214], ["Ga", 0.47, 0.8023, 0.6614], ["O", 0.6448, 0.8286, 0.9602], ["O", 0.239, 0.3708, 0.7341], ["Ga", 0.0452, 0.7127, 0.8244]]}, "definitions": "The barrier for holes is the channel's valence edge less the insulator's, and that for electrons is the insulator's conduction edge less the channel's. By our own rule, the glass's valence edge passes over one filled level for every 20 anions, which in oxides usually puts it 0.2 to 0.7 eV under the highest, and with nitrogen can put it further. Its conduction edge passes over up to as many empty levels that are spread over fewer than ten atoms.", "run_times": ["r²SCAN and HSE06 on the channel's crystal in our DFT code (4 atoms): 11 s on 16 vCPUs (Intel Xeon).", "melt, quench and vibrations of the glass with PET-MAD, 6 runs (115 atoms): 1,730 to 2,681 s each on 4 vCPUs (AMD EPYC).", "r²SCAN relaxation of the glass in our DFT code, 6 runs (115 atoms): 119 to 554 s each on 16 vCPUs (AMD EPYC, Intel Xeon).", "levels of the glass in our DFT code, once with HSE06 and twice with dielectric-dependent PBE0, 6 runs (115 atoms): 559 to 758 s each on 16 vCPUs (Intel Xeon).", "melt and quench of the insulator on the channel with PET-MAD, 10 runs (302 atoms): 1,164 to 4,135 s each on 16 vCPUs (AMD EPYC).", "r²SCAN relaxation of the stack in our DFT code, 10 runs (392 atoms): 385 to 865 s each on 16 vCPUs (AMD EPYC, Intel Xeon)."]}